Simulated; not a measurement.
{"formula": "SrCa2SbN", "space_group": "P4/mmm", "property": "infrared spectrum", "method": {"name": "r²SCAN, from the harmonic vibrations at Γ and the Born charges", "program": "dft", "known_error": "In our tests of r²SCAN on 200 measured infrared and Raman lines of 41 crystals, half of the frequencies were within 1.6% and nine in ten within 7%, soft ones worst, but no intensity was compared with a measurement."}, "notes": ["By symmetry, the optical modes are 3A2u + 4Eu, seen in infrared spectra alone; and B2u, seen in neither.", "Only a few kinds of bond are examined in naming a mode's motion, so it may also stretch others.", "The lines are at their harmonic, transverse frequencies. Stability away from Γ wasn't calculated. Intensities are areas, averaged over directions and for a mole of the formula as it's written. A relative one has the largest as 100, and is null where symmetry forbids the line. Brackets give the direction of the field that is absorbed. Only the main shares of the kinetic energy are given.", "The values leave out spin–orbit coupling."], "caution": "The crystal's structure or ground state is in some doubt; see the notes after the results.", "values": {"infrared_active_lines": 7, "strongest_line_cm-1": 277, "its_intensity_km_per_mol": 2761, "total_intensity_km_per_mol": 4986, "highest_polar_longitudinal_frequency_cm-1": 418, "lines": [{"frequency_cm-1": 78, "symmetry": "A2u (∥ c)", "relative_intensity": 10, "raman_active": false, "kinetic_energy": "Sb 59%, Ca 22%, Sr 18%"}, {"frequency_cm-1": 104, "symmetry": "Eu (⊥ c)", "relative_intensity": 11, "raman_active": false, "kinetic_energy": "Ca 62%, Sb 35%"}, {"frequency_cm-1": 119, "symmetry": "Eu (⊥ c)", "relative_intensity": 6, "raman_active": false, "kinetic_energy": "Sr 64%, Sb 24%"}, {"frequency_cm-1": 125, "symmetry": "B2u", "relative_intensity": null, "raman_active": false, "kinetic_energy": "Ca 100%"}, {"frequency_cm-1": 199, "symmetry": "A2u (∥ c)", "relative_intensity": 2, "raman_active": false, "kinetic_energy": "Sr 51%, Ca 49%"}, {"frequency_cm-1": 231, "symmetry": "Eu (⊥ c)", "relative_intensity": 1, "raman_active": false, "kinetic_energy": "Ca 93%"}, {"frequency_cm-1": 277, "symmetry": "Eu (⊥ c)", "relative_intensity": 100, "raman_active": false, "kinetic_energy": "N 93%", "motion": "stretches Ca–N"}, {"frequency_cm-1": 324, "symmetry": "A2u (∥ c)", "relative_intensity": 51, "raman_active": false, "kinetic_energy": "N 95%", "motion": "stretches Sr–N"}]}, "structure": {"cell": {"a": 4.885, "c": 5.142}, "sites": [["Sr", "1a", 0, 0, 0], ["Ca", "2e", 0, 0.5, 0.5], ["Sb", "1c", 0.5, 0.5, 0], ["N", "1b", 0, 0, 0.5]], "relaxed_in": "r²SCAN", "starting_structure": "a calculated one from the Alexandria database"}, "ground_state": {"method": "r²SCAN", "program": "dft", "energy_above_hull_meV_per_atom": 21, "magnetic_order": "none"}, "notes_on_the_results": {"notes": ["The Born charges, as means over directions and each element's atoms, are 2.33 for Sr, 2.51 for Ca, −3.17 for Sb and −4.18 for N.", "The remaining notes are on the crystal's structure and ground state.", "Without spin–orbit coupling, a narrow gap in r²SCAN of a compound of Sb, Te, Hg or Tl can be too wide as well as too narrow."]}, "run_times": {"this_property": ["r²SCAN DFPT Γ-point phonons, permittivity and Born charges with their ground state (5 atoms, 320 k-points, further k-points of its own for the field's response): 34 s on 16 vCPUs (AMD EPYC)."]}}